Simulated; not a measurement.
{"formula": "MgPdPt14", "space_group": "P4/mmm", "property": "plasma frequency and Fermi velocity", "method": {"name": "r²SCAN", "program": "The DFT code and BoltzTraP2 26.3.1", "known_error": "In our tests on 28 metals, its plasma frequencies missed the measured ones by 13% in the median and were mostly too high, most of all in the magnets Fe and FeSn, at 1.7 and 2.6 times the measured."}, "notes": ["BoltzTraP2 interpolated the bands from 10115 irreducible k-points. The sums over the Fermi surface are at 300 K, without spin–orbit coupling. The plasma frequency is Drude's, unscreened. All electrons are taken to have one mean free path λ, which isn't calculated. Correlations that make electrons heavier are left out."], "structure": {"cell": {"a": 5.54, "c": 7.936}, "sites": [["Mg", "1a", 0, 0, 0], ["Pd", "1c", 0.5, 0.5, 0], ["Pt", "1b", 0, 0, 0.5], ["Pt", "1d", 0.5, 0.5, 0.5], ["Pt", "2e", 0, 0.5, 0.5], ["Pt", "2f", 0, 0.5, 0], ["Pt", "8r", 0.2492, 0.2492, 0.2471]], "relaxed_in": "r²SCAN", "starting_structure": "a calculated one from the Alexandria database"}, "values": {"plasma_frequency_eV": 5.44, "rms_fermi_velocity_1e5_m_per_s": 3.41, "resistivity_times_mean_free_path_1e-16_ohm_m2": 6.39, "lowest_plasma_frequency_eV": 5.2, "highest_plasma_frequency_eV": 5.56, "resistivity_times_mean_free_path_along_best_axis_1e-16_ohm_m2": 6.27, "resistivity_times_mean_free_path_along_worst_axis_1e-16_ohm_m2": 6.66}, "ground_state": {"method": "r²SCAN", "program": "dft", "energy_above_hull_meV_per_atom": 15, "magnetic_order": "none"}, "notes_on_the_results": {"notes": ["The plasma frequency is 5.56 eV in the ab plane and 5.20 along c, with a root mean square of 5.44. On their own k-mesh, these sums have 1.49 states per eV and atom at the Fermi level.", "The resistivity times λ is 6.27 × 10⁻¹⁶ Ω m² in the ab plane and 6.66 along c, with a harmonic mean of 6.39."]}, "run_times": {"this_property": ["r²SCAN single point with band energies, 37 runs (16 atoms, 245 k-points): from 8 s (bands at 40 k-points) to 86 s (bands at 595 k-points) on 16 vCPUs, summing to 24 min.", "BoltzTraP2, band interpolation and Boltzmann transport, 5 runs (16 atoms, 20 bands): from 10 s (40 irreducible k-points) to 33 s (1,404 irreducible k-points) on 4 vCPUs (AMD EPYC), summing to 81 s.", "BoltzTraP2, band interpolation and Boltzmann transport, 2 runs (16 atoms, 20 bands): 83 s (3,672 irreducible k-points) and 9.1 min (10,115 irreducible k-points) on 32 vCPUs.", "Together these used 12 vCPU-hours."]}}